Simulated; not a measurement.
{"formula": "CaBi2", "space_group": "I4_1/amd", "property": "relaxed structure and formation energy", "method": {"name": "r²SCAN+rVV10", "program": "dft"}, "notes": ["A learned potential took the relaxation's first steps, and DFT finished it. No distortion of lower symmetry was looked for, except any that an order of spins or orbitals brings, so the crystal may be unstable against one.", "The values with spin–orbit coupling rest on a further run, with no atom moved. All the others leave it out.", "The hull is built from a list of measured and predicted phases of these elements, in the same method. Most of those were relaxed by a learned potential and then loosely by DFT, which in a few left the potential's cell as it was.", "Without spin–orbit coupling, which lowers free atoms of Tl, Pb, Bi and Po, the cohesive energy is too high.", "The states at the Fermi level are averaged over about 0.1 eV.", "A label such as Bi1 counts that element's sites, in the structure's order.", "The formation energy is relative to fcc Ca and rhombohedral Bi."], "structure": {"origin_choice": 2, "cell": {"a": 4.62, "c": 34.359}, "sites": [["Ca", "8e", 0, 0.25, 0.3], ["Bi", "8e", 0, 0.25, 0.121], ["Bi", "8e", 0, 0.25, 0.7818]], "relaxed_in": "r²SCAN+rVV10", "before_relaxation": {"source": "a guess, made by putting other elements into another crystal's structure, and relaxing or resizing it with learned potentials", "space_group": "I4_1/amd", "origin_choice": 2, "cell": {"a": 4.642, "c": 34.934}, "sites": [["Ca", "8e", 0, 0.25, 0.2993], ["Bi", "8e", 0, 0.25, 0.1195], ["Bi", "8e", 0, 0.25, 0.7813]]}}, "values": {"formation_energy_eV_per_atom": -0.629, "energy_above_hull_meV_per_atom": 12, "cohesive_energy_eV_per_atom": 3.07, "band_gap_eV": 0.0, "states_at_fermi_level_per_eV_per_atom": 0.29, "unenhanced_sommerfeld_coefficient_mJ_per_K2_per_mol_of_atoms": 0.69, "density_g_per_cm3": 8.3, "volume_Å3_per_atom": 30.56, "magnetic_order": "none", "formation_energy_with_spin_orbit_eV_per_atom": -0.625, "band_gap_with_spin_orbit_eV": 0.0, "states_at_fermi_level_with_spin_orbit_per_eV_per_atom": 0.33, "dimensions_of_bonding": 3, "is_polar": false, "nearest_neighbours_Å": {"Bi–Bi": 3.18, "Ca–Bi": 3.33}, "neighbours": {"Ca": "10 Bi at 3.33 to 3.64 Å", "Bi1": "4 Bi at 3.28 Å and 4 Ca (2 at 3.36 and 2 at 3.56 Å)", "Bi2": "2 Bi at 3.18 Å and 6 Ca (4 at 3.33 and 2 at 3.64 Å)"}, "lowest_mixture_of_other_formulas": [{"formula": "Ca2Bi3", "space_group": "Pnna", "share_of_atoms": 0.833, "formation_energy_eV_per_atom": -0.752, "structure_is_by_analogy": true}, {"formula": "Bi", "share_of_atoms": 0.167}], "energy_above_that_mixture_meV_per_atom": -3}, "measured": ["Measured on CaBi2 (Cmcm): Sommerfeld coefficient 1.37 mJ/(K² mol of atoms) (after taking off 0.5 for impurity phases, from 0.9 to 1.8 K, from the heat capacity, on a single crystal).", "Measured on CaBi2 (Cmcm): band gap 0 eV (a metal, no gap).", "Measured on CaBi2 (Cmcm): volume 30.82 Å³/atom (diffraction)."], "notes_on_the_results": {"notes": ["The crystal lies 12 meV per atom above another structure of this formula, a measured one (COD 7226121) in space group Cmcm. That structure has a formation energy of −0.641 eV per atom and 30.5 Å³ per atom, and is listed with 6 atoms in its primitive cell. On its own mesh of k-points, that structure's gap is zero in r²SCAN+rVV10.", "The relaxed crystal is itself among the listed phases, one built by analogy with a form of EuBi₂.", "No moments survive from a start with parallel spins.", "Its electrons could fill whole bands, but these overlap the next by at least 1.10 eV."], "on_the_method": {"known_error": "On compounds with a large volume per atom in our tests, it missed measured formation enthalpies by 0.06 eV per atom and volumes by 1.7% on average. Its competing phases and elements may have used any of our builds. Put on one zero, their energies agreed within 0.13 meV per atom in nine of ten, but about one magnetic run in fifty ended in another state."}}, "run_times": {"relaxation_and_ground_state": ["The learned potential PET-MAD, first guess at the structure, which DFT may not use (12 atoms): 9 s on 4 vCPUs (Intel Xeon).", "r²SCAN+rVV10 single point, 3 runs (12 atoms): from 10 s (25 k-points, spin-polarised) to 21 s (81 k-points, light settings) on 4 vCPUs, summing to 44 s.", "r²SCAN+rVV10 single point (12 atoms, 256 k-points): 9 s on 16 vCPUs (Intel Xeon).", "r²SCAN+rVV10 relaxation, 2 runs (12 atoms): 11 s (128 k-points, 6 steps) and 14 s (256 k-points, 5 steps) on 16 vCPUs.", "r²SCAN+rVV10 single point with band energies (12 atoms, 144 k-points, bands at 91 k-points): 18 s on 16 vCPUs (AMD EPYC).", "r²SCAN+rVV10 single point with density of states (12 atoms, 49 k-points, 392-point k-mesh for the density of states): 10 s on 16 vCPUs (AMD EPYC).", "r²SCAN+rVV10+SOC single point with density of states (12 atoms, 49 k-points, 392-point k-mesh for the density of states): 23 s on 16 vCPUs (AMD EPYC).", "Together these used 26 vCPU-minutes."]}}